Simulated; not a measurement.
{"formula": "Ni3TiS4", "space_group": "P-43m", "property": "relaxed structure and formation energy", "method": {"name": "r²SCAN", "program": "dft", "known_error": "On magnetic metals in our tests, it missed measured formation enthalpies by 0.08 eV per atom and volumes by 2% on average. Its competing phases and elements may have used any of our builds. Put on one zero, their energies agreed within 0.13 meV per atom in nine of ten, but about one magnetic run in fifty ended in another state."}, "notes": ["A learned potential took the relaxation's first steps, and DFT finished it. No distortion of lower symmetry was looked for, except any that an order of spins or orbitals brings, so the crystal may be unstable against one.", "The hull is built from a list of measured and predicted phases of these elements, in the same method. Most of those were relaxed by a learned potential and then loosely by DFT, which in a few left the potential's cell as it was.", "In our tests the cohesive energies of 22 transition metals missed by 0.4 eV per atom on average, and a compound carries its elements' errors in proportion.", "The states at the Fermi level are averaged over about 0.1 eV.", "Our list of phases has no other structure of this formula, so none was compared.", "Without a U, r²SCAN can turn an insulating sulfide or selenide with moments into a metal, as r²SCAN did GaV₄S₈ in our tests, though most such metals had no gap in HSE06 either.", "r²SCAN can give a metal moments that are too large, or that the real one lacks, and can choose the wrong order."], "caution": "Some of these results are doubtful; see the notes after them.", "structure": {"cell": {"a": 5.306}, "sites": [["Ni", "3c", 0, 0.5, 0.5], ["Ti", "1b", 0.5, 0.5, 0.5], ["S", "4e", 0.2537, 0.2537, 0.2537]], "relaxed_in": "r²SCAN", "before_relaxation": {"source": "a calculated one from the Alexandria database", "space_group": "P-43m", "cell": {"a": 5.277}, "sites": [["Ni", "3c", 0, 0.5, 0.5], ["Ti", "1b", 0.5, 0.5, 0.5], ["S", "4e", 0.2509, 0.2509, 0.2509]]}}, "values": {"formation_energy_eV_per_atom": -0.729, "energy_above_hull_meV_per_atom": 115, "cohesive_energy_eV_per_atom": 4.54, "band_gap_eV": 0.0, "states_at_fermi_level_per_eV_per_atom": 0.33, "unenhanced_sommerfeld_coefficient_mJ_per_K2_per_mol_of_atoms": 0.78, "density_g_per_cm3": 3.91, "volume_Å3_per_atom": 18.67, "magnetic_order": "antiferromagnetic", "kind_of_order_is_decided_in_this_method": true, "net_moment_μB_per_formula_unit": 0.0, "dimensions_of_bonding": 3, "is_polar": false, "nearest_neighbours_Å": {"Ti–S": 2.26, "Ni–S": 2.29}, "neighbours": {"Ni": "4 S at 2.29 Å and 2 Ti at 2.65 Å [NiS₄ tetrahedron]", "Ti": "4 S at 2.26 Å and 6 Ni at 2.65 Å [TiS₄ tetrahedron]", "S": "1 Ti at 2.26 Å and 3 Ni at 2.29 Å"}, "shortest_distances_of_other_pairs_Å": {"Ni–Ni": 3.75}, "lowest_mixture_of_other_formulas": [{"formula": "NiTi2S4", "space_group": "Cm", "share_of_atoms": 0.438, "formation_energy_eV_per_atom": -1.343, "structure_is_by_analogy": true}, {"formula": "Ni3S2", "space_group": "R32", "share_of_atoms": 0.312, "formation_energy_eV_per_atom": -0.432, "structure_is_from": "the Materials Project"}, {"formula": "NiS", "space_group": "P6_3/mmc", "share_of_atoms": 0.25, "formation_energy_eV_per_atom": -0.486}], "energy_above_that_mixture_meV_per_atom": 115}, "notes_on_the_results": {"notes": ["Through its 4 S, Ni shares edges with 2 Ti, and corners with 8 Ni (Ni–S–Ni 110°). Through its 4 S, Ti shares edges with 6 Ni.", "The formation energy is relative to ferromagnetic fcc Ni, ω-Ti (lower in r²SCAN than its usual form) and orthorhombic S₈.", "In its magnetic order, a distortion strains the crystal by up to 1.4% and shifts atoms by up to 0.02 Å, which is averaged out in the structure that is given."]}, "run_times": {"relaxation_and_ground_state": ["The learned potential PET-OMat, first guess at the structure, which DFT may not use (8 atoms): 8 s on 4 vCPUs (Intel Xeon).", "r²SCAN single point, 15 runs (8 atoms): from 7 s (256 k-points, light settings) to 27 s (864 k-points, spin-polarised) on 4 vCPUs (AMD EPYC), summing to 4.0 min.", "r²SCAN single point, 5 runs (16 atoms, spin-polarised): from 12 s (128 k-points, light settings) to 34 s (432 k-points) on 16 vCPUs (AMD EPYC), summing to 87 s.", "r²SCAN relaxation (8 atoms, 256 k-points, spin-polarised, 7 steps): 35 s on 4 vCPUs (AMD EPYC).", "r²SCAN relaxation (16 atoms, 128 k-points, spin-polarised, 5 steps): 26 s on 16 vCPUs (AMD EPYC).", "r²SCAN single point with band energies (16 atoms, 432 k-points, bands at 157 k-points, spin-polarised): 67 s on 16 vCPUs (AMD EPYC).", "Together these used 67 vCPU-minutes."]}}